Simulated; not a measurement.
{"formula": "LaMnN2", "space_group": "Pmmn", "property": "band gap", "method": {"name": "HSE06, without phonons or spin–orbit coupling", "program": "dft", "known_error": "In our tests on 44 magnetic insulators of 3d metals, HSE06 missed the measured gap, mostly an edge of absorption, by 0.7 eV on average, and was usually too wide."}, "notes": ["Whether the gap is direct is judged in the zone of the magnetic cell, which is twice as large as the crystal's primitive cell and folds its bands.", "HSE06 can hold up moments and open a false gap in a compound that is really a metal, as many with one d electron or a mixed valence are.", "The remaining notes are on the crystal's structure and ground state.", "r²SCAN can choose the wrong magnetic order, or give one to a crystal that really has none."], "values": {"band_gap_eV": 1.15, "gap_type": "indirect", "least_direct_gap_eV": 1.28}, "structure": {"origin_choice": 2, "cell": {"a": 3.547, "b": 3.896, "c": 7.774}, "sites": [["La", "2a", 0.25, 0.25, 0.1693], ["Mn", "2a", 0.25, 0.25, 0.5868], ["N", "2a", 0.25, 0.25, 0.8485], ["N", "2b", 0.25, 0.75, 0.5649]], "relaxed_in": "r²SCAN", "starting_structure": "a calculated one, made by putting other elements into a structure from the Materials Project or the Crystallography Open Database and relaxing it with the learned potential PET-OMat"}, "ground_state": {"method": "r²SCAN", "program": "dft", "energy_above_hull_meV_per_atom": 0, "band_gap_eV": 0.47, "magnetic_order": "antiferromagnetic"}, "run_times": {"this_property": ["HSE06 single point with band energies (16 atoms, 32 k-points, bands at 4 k-points, spin-polarised): 30 s on 16 vCPUs (AMD EPYC)."]}}